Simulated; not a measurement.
{"material": "amorphous BaSiO₃ on GaN", "family": "amorphous insulators on GaN and silicon carbide", "design": {"channel": "GaN", "host": "Ba", "guest": "Si", "share": 0.5, "nitrogen": 0}, "what": "band alignment of amorphous BaSiO₃ on GaN(0001)", "method": "The line-up is the mean of 10 stacks in r²SCAN, and the insulator's edges are the median of 6 vibrating cells in dielectric-dependent PBE0. All were quenched with the learned potential PET-MAD. The channel's edges are HSE06's, with spin–orbit coupling. The code is our DFT code, but for the channel's lattice and spin–orbit shift and the permittivity, which are VASP's. The interfaces are abrupt, with no interlayer. A stack has a gap if r²SCAN gives it over 0.3 eV at its one k-point. The others are averaged in, and the barriers are unsound if they are the majority. The optical permittivity is from r²SCAN in VASP.", "check_against_measurements": {"summary": "Barriers for holes were compared with 18 photoemission values from three groups, mostly of simple oxides on GaN. A change of insulator within one group's values was 0.63 eV off, against 1.03 eV for predicting no change, but among the metal oxides alone it was hardly better than predicting no change. Barriers for electrons failed the same check (1.6 eV off, no better than no change), and oxynitrides, the interface's own dipole and the other properties are unchecked.", "properties": {"barrier for holes": {"bar": "missed, with an error in a change of 0.63 eV, where 0.5 was allowed and predicting no change gives 1.03", "least_change_taken_as_resolved": "0.65 eV"}}, "failed": {"barrier for electrons": "an error in a change of 1.63 eV, against a bar of 0.50 and 1.60 for predicting no change"}}, "known_limit": "Against 12 measured cases on GaN and SiC, ten of this method's conduction edges were within about 0.8 eV, as often high as low. MgO's was about 3 eV too low, and that of an oxide of Al and Ti 1.5 eV too high. So a change in the barrier for electrons between insulators was no better than predicting none.", "caveats": ["By our own rule, a cell is partly crystallised if its cations' strongest Bragg peak is over half a perfect crystal's. Glassy ones have 0.15 to 0.4 of it, and some lie between.", "The hybrid's gaps of these glasses can miss those of real films by about 2 eV either way. Silica's is 9.9 eV against a measured 8.9 (Afanas'ev and Stesmans, 2000), and MgO's barriers on GaN are 2.3 eV for holes and 0.1 for electrons, against a measured 1.2 and 2.8 (Supardan and colleagues, 2019)."], "against_photoemission": "This very pair wasn't compared. In the check's SiO₂ on GaN, the barrier for holes is within 0.1 eV of the median of 2 series of measurements (whose values span 1.2 eV). This design may miss by another amount.", "percent_of_stacks_with_a_gap": 100.0, "channel_gap_ev": 3.154, "values": {"electron_barrier_ev": 2.419, "hole_barrier_ev": 1.332, "insulator_gap_ev": 6.905, "density_g_cm3": 3.955, "optical_permittivity": 2.656}, "standard_errors_of_sampling": {"electron_barrier_ev": 0.169, "hole_barrier_ev": 0.213, "insulator_gap_ev": 0.166, "density_g_cm3": 0.052, "optical_permittivity": 0.029}, "partly_crystallised_but_counted_with_the_rest": {"stacks": "0 of 10", "cells_of_the_glass": "0 of 6"}, "definitions": "The barrier for holes is the channel's valence edge less the insulator's, and that for electrons is the insulator's conduction edge less the channel's. By our own rule, the glass's valence edge passes over one filled level for every 20 anions, which in oxides usually puts it 0.2 to 0.7 eV under the highest, and with nitrogen can put it further. Its conduction edge passes over up to as many empty levels that are spread over fewer than ten atoms.", "run_times": ["r²SCAN and HSE06 on the channel's crystal in our DFT code (4 atoms): 11 s on 16 vCPUs (Intel Xeon).", "melt, quench and vibrations of the glass with PET-MAD, 6 runs (105 atoms): 1,019 to 1,570 s each on 4 vCPUs (AMD EPYC, Intel Xeon).", "r²SCAN relaxation of the glass in our DFT code, 6 runs (105 atoms): 133 to 418 s each on 16 vCPUs (AMD EPYC).", "levels of the glass in our DFT code, once with HSE06 and twice with dielectric-dependent PBE0, 6 runs (105 atoms): 228 to 705 s each on 16 vCPUs (AMD EPYC, Intel Xeon).", "melt and quench of the insulator on the channel with PET-MAD, 10 runs (287 atoms): 777 to 1,509 s each on 16 vCPUs (AMD EPYC, Intel Xeon).", "r²SCAN relaxation of the stack in our DFT code, 10 runs (377 atoms): 373 to 1,423 s each on 16 vCPUs (AMD EPYC, Intel Xeon)."]}